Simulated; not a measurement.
{"material": "amorphous Hf₀.₉Sr₀.₁O₁.₉ on 4H-SiC", "family": "amorphous insulators on GaN and silicon carbide", "design": {"channel": "4H-SiC", "host": "Hf", "guest": "Sr", "share": 0.1, "nitrogen": 0}, "what": "one cell of amorphous Hf₀.₉Sr₀.₁O₁.₉", "formula": "Hf31Sr3O65", "method": "Quenched from the melt with the learned potential PET-MAD, which also gave the vibrations, and relaxed with its cell in r²SCAN (our DFT code). The gap with vibrations is from one snapshot, so its difference from the gap at rest is noisy. A gap is at Γ. It passes over one filled level for every 20 anions, and up to as many empty ones that are spread over fewer than ten atoms. The optical permittivity is from r²SCAN in VASP.", "check_against_measurements": {"summary": "Barriers for holes were compared with 18 photoemission values from three groups, mostly of simple oxides on GaN. A change of insulator within one group's values was 0.63 eV off, against 1.03 eV for predicting no change, but among the metal oxides alone it was hardly better than predicting no change. Barriers for electrons failed the same check (1.6 eV off, no better than no change), and oxynitrides, the interface's own dipole and the other properties are unchecked.", "properties": {"barrier for holes": {"bar": "missed, with an error in a change of 0.63 eV, where 0.5 was allowed and predicting no change gives 1.03", "least_change_taken_as_resolved": "0.65 eV"}}, "failed": {"barrier for electrons": "an error in a change of 1.63 eV, against a bar of 0.50 and 1.60 for predicting no change"}}, "known_limit": "Against 12 measured cases on GaN and SiC, ten of this method's conduction edges were within about 0.8 eV, as often high as low. MgO's was about 3 eV too low, and that of an oxide of Al and Ti 1.5 eV too high. So a change in the barrier for electrons between insulators was no better than predicting none.", "caveats": ["By our own rule, a cell is partly crystallised if its cations' strongest Bragg peak is over half a perfect crystal's. Glassy ones have 0.15 to 0.4 of it, and some lie between.", "The hybrid's gaps of these glasses can miss those of real films by about 2 eV either way. Silica's is 9.9 eV against a measured 8.9 (Afanas'ev and Stesmans, 2000), and MgO's barriers on GaN are 2.3 eV for holes and 0.1 for electrons, against a measured 1.2 and 2.8 (Supardan and colleagues, 2019)."], "quench_ps": 13.8, "partly_crystallised": false, "density_g_cm3": 8.46, "optical_permittivity_zz": 4.011, "gap_ev": {"r2scan": 4.593, "hse06": 5.665, "dielectric_dependent_pbe0": 6.412, "dielectric_dependent_pbe0_with_vibrations": 6.038}, "cations": {"Hf": {"anions_around": 6.419, "median_bond_angstrom": 2.105}, "Sr": {"anions_around": 7.0, "median_bond_angstrom": 2.634}}, "largest_force_left_ev_angstrom": 0.04, "structure_from_learned_potential": {"lattice_angstrom": [[11.093, 0.0, 0.0], [0.0, 11.093, 0.0], [0.0, 0.0, 11.093]], "sites_fractional": [["O", 0.428, 0.2984, 0.8996], ["O", 0.2684, 0.0117, 0.4193], ["O", 0.0866, 0.3783, 0.5699], ["Hf", 0.2829, 0.8402, 0.1454], ["Hf", 0.6473, 0.0126, 0.8284], ["O", 0.7428, 0.1787, 0.328], ["Hf", 0.8422, 0.0347, 0.3782], ["Hf", 0.5286, 0.7364, 0.7529], ["O", 0.7956, 0.5742, 0.8554], ["O", 0.139, 0.166, 0.9755], ["Hf", 0.1324, 0.8474, 0.3977], ["O", 0.7908, 0.9264, 0.537], ["O", 0.9005, 0.7136, 0.0707], ["Hf", 0.5711, 0.9277, 0.2317], ["O", 0.6122, 0.1797, 0.7377], ["O", 0.0295, 0.6994, 0.4064], ["O", 0.3636, 0.2887, 0.349], ["Sr", 0.617, 0.4269, 0.8624], ["O", 0.1449, 0.1753, 0.2398], ["O", 0.1531, 0.8562, 0.8327], ["Hf", 0.8517, 0.6784, 0.7146], ["Hf", 0.3634, 0.5259, 0.6567], ["O", 0.8805, 0.4881, 0.3923], ["O", 0.8087, 0.3539, 0.1897], ["O", 0.424, 0.3535, 0.6526], ["O", 0.2486, 0.21, 0.7859], ["O", 0.6923, 0.7194, 0.6442], ["O", 0.3923, 0.0068, 0.189], ["Hf", 0.4217, 0.1838, 0.7363], ["O", 0.3328, 0.0118, 0.7228], ["Hf", 0.9439, 0.9819, 0.6232], ["O", 0.3349, 0.6926, 0.7709], ["Hf", 0.0809, 0.4589, 0.7249], ["O", 0.4476, 0.7568, 0.5524], ["Hf", 0.2991, 0.4205, 0.2246], ["Hf", 0.4314, 0.6691, 0.3853], ["Hf", 0.4896, 0.1852, 0.0405], ["Sr", 0.8179, 0.6865, 0.2771], ["O", 0.9009, 0.0521, 0.2077], ["Hf", 0.1583, 0.7481, 0.6894], ["O", 0.2219, 0.854, 0.5641], ["O", 0.2607, 0.4689, 0.8055], ["Hf", 0.7662, 0.2195, 0.651], ["Hf", 0.0187, 0.8024, 0.961], ["Hf", 0.3864, 0.9605, 0.5532], ["Hf", 0.2491, 0.6228, 0.9374], ["O", 0.4413, 0.148, 0.5503], ["O", 0.2498, 0.4748, 0.0483], ["O", 0.4869, 0.0695, 0.9001], ["O", 0.6946, 0.5829, 0.1034], ["O", 0.8111, 0.0503, 0.739], ["O", 0.2262, 0.9667, 0.0248], ["O", 0.4223, 0.5512, 0.2255], ["O", 0.948, 0.5518, 0.6371], ["O", 0.8781, 0.1457, 0.5312], ["O", 0.5861, 0.3994, 0.3404], ["Hf", 0.4888, 0.33, 0.4791], ["Hf", 0.0653, 0.0672, 0.1218], ["O", 0.6121, 0.6961, 0.3849], ["O", 0.8487, 0.2891, 0.7902], ["Hf", 0.6379, 0.8367, 0.5043], ["O", 0.0053, 0.9729, 0.4481], ["O", 0.8711, 0.7956, 0.8534], ["O", 0.3717, 0.7265, 0.0218], ["O", 0.5277, 0.563, 0.7072], ["O", 0.6734, 0.3242, 0.5381], ["O", 0.4041, 0.5068, 0.4748], ["O", 0.2715, 0.7507, 0.3296], ["O", 0.1257, 0.9164, 0.2255], ["O", 0.0648, 0.3736, 0.8822], ["O", 0.084, 0.6362, 0.8397], ["O", 0.1868, 0.5865, 0.6042], ["O", 0.93, 0.2168, 0.0448], ["O", 0.6406, 0.8369, 0.864], ["O", 0.1525, 0.7214, 0.06], ["O", 0.3377, 0.263, 0.1161], ["O", 0.7571, 0.0859, 0.9563], ["Hf", 0.9196, 0.1413, 0.8819], ["Hf", 0.0477, 0.5175, 0.4527], ["O", 0.043, 0.0685, 0.7534], ["O", 0.5163, 0.9445, 0.4139], ["O", 0.6425, 0.8085, 0.1065], ["O", 0.9869, 0.979, 0.9742], ["Hf", 0.7425, 0.7148, 0.9722], ["O", 0.7289, 0.8999, 0.3255], ["Hf", 0.1973, 0.0346, 0.8514], ["Hf", 0.3021, 0.1273, 0.2919], ["Sr", 0.9134, 0.4522, 0.0259], ["Hf", 0.7532, 0.361, 0.3591], ["O", 0.5545, 0.921, 0.6647], ["O", 0.6335, 0.2854, 0.0379], ["O", 0.1574, 0.4698, 0.3147], ["O", 0.6075, 0.0823, 0.1486], ["Hf", 0.2375, 0.3176, 0.9346], ["O", 0.5598, 0.6391, 0.9242], ["O", 0.9859, 0.8034, 0.649], ["Hf", 0.5268, 0.6562, 0.1062], ["Hf", 0.768, 0.1859, 0.1309], ["O", 0.4548, 0.7838, 0.2244]]}, "structure_after_r2scan": {"lattice_angstrom": [[11.222, -0.167, -0.116], [-0.167, 10.759, 0.269], [-0.116, 0.269, 11.123]], "sites_fractional": [["O", 0.4348, 0.2924, 0.9015], ["O", 0.2755, 0.0195, 0.4197], ["O", 0.0669, 0.3735, 0.5642], ["Hf", 0.2794, 0.8206, 0.136], ["Hf", 0.6695, 0.0258, 0.837], ["O", 0.7276, 0.1757, 0.3156], ["Hf", 0.8366, 0.0415, 0.3811], ["Hf", 0.5216, 0.7403, 0.7613], ["O", 0.7902, 0.5704, 0.8644], ["O", 0.1561, 0.1441, 0.981], ["Hf", 0.138, 0.866, 0.3964], ["O", 0.7909, 0.9311, 0.5429], ["O", 0.8958, 0.703, 0.0775], ["Hf", 0.5752, 0.9246, 0.2319], ["O", 0.6276, 0.1945, 0.7383], ["O", 0.0288, 0.7135, 0.406], ["O", 0.3486, 0.2847, 0.3534], ["Sr", 0.6176, 0.4238, 0.8714], ["O", 0.1491, 0.2209, 0.2242], ["O", 0.1476, 0.8372, 0.8405], ["Hf", 0.8453, 0.6762, 0.7219], ["Hf", 0.3552, 0.5246, 0.6591], ["O", 0.8671, 0.4929, 0.3875], ["O", 0.8219, 0.357, 0.1853], ["O", 0.4218, 0.3511, 0.6525], ["O", 0.2637, 0.1958, 0.7907], ["O", 0.6859, 0.715, 0.6543], ["O", 0.4283, 0.045, 0.1941], ["Hf", 0.4338, 0.1776, 0.7393], ["O", 0.3421, 0.9978, 0.7253], ["Hf", 0.948, 0.9931, 0.6226], ["O", 0.3239, 0.6923, 0.7713], ["Hf", 0.0537, 0.4412, 0.7205], ["O", 0.4357, 0.7492, 0.557], ["Hf", 0.2683, 0.4101, 0.226], ["Hf", 0.4202, 0.6718, 0.3871], ["Hf", 0.4932, 0.1689, 0.0473], ["Sr", 0.8046, 0.6918, 0.2784], ["O", 0.8983, 0.0559, 0.2129], ["Hf", 0.1442, 0.7406, 0.6867], ["O", 0.2153, 0.8548, 0.5647], ["O", 0.2538, 0.4617, 0.8102], ["Hf", 0.7747, 0.2351, 0.6396], ["Hf", 0.0068, 0.8031, 0.964], ["Hf", 0.3905, 0.9573, 0.5543], ["Hf", 0.234, 0.6155, 0.9293], ["O", 0.4516, 0.146, 0.5541], ["O", 0.2117, 0.4601, 0.0474], ["O", 0.5079, 0.0702, 0.8958], ["O", 0.6815, 0.5692, 0.1153], ["O", 0.8248, 0.0677, 0.7344], ["O", 0.2938, 0.9474, 0.0056], ["O", 0.3948, 0.5468, 0.2325], ["O", 0.9349, 0.5572, 0.631], ["O", 0.8765, 0.1592, 0.5201], ["O", 0.5706, 0.3989, 0.3275], ["Hf", 0.4807, 0.3312, 0.4762], ["Hf", 0.0539, 0.095, 0.1311], ["O", 0.5988, 0.6957, 0.3875], ["O", 0.8846, 0.3169, 0.7533], ["Hf", 0.6371, 0.835, 0.5092], ["O", 0.0061, 0.9839, 0.4458], ["O", 0.8634, 0.8003, 0.8571], ["O", 0.3619, 0.6956, 0.0256], ["O", 0.515, 0.5631, 0.7207], ["O", 0.6695, 0.3275, 0.5229], ["O", 0.3937, 0.5059, 0.4782], ["O", 0.2645, 0.7585, 0.3294], ["O", 0.1622, 0.9588, 0.2192], ["O", 0.0688, 0.33, 0.8727], ["O", 0.0656, 0.6142, 0.8378], ["O", 0.174, 0.58, 0.6063], ["O", 0.9475, 0.2288, 0.0467], ["O", 0.6421, 0.8428, 0.8698], ["O", 0.1429, 0.7154, 0.0621], ["O", 0.3455, 0.265, 0.1113], ["O", 0.7843, 0.1182, 0.9432], ["Hf", 0.9546, 0.1702, 0.8714], ["Hf", 0.0334, 0.5229, 0.4486], ["O", 0.0535, 0.064, 0.7575], ["O", 0.5136, 0.9379, 0.4133], ["O", 0.6437, 0.7953, 0.1189], ["O", 0.999, 0.9785, 0.9928], ["Hf", 0.7346, 0.706, 0.9794], ["O", 0.7271, 0.8981, 0.3339], ["Hf", 0.2145, 0.0171, 0.8546], ["Hf", 0.2968, 0.1266, 0.275], ["Sr", 0.9705, 0.465, 0.0684], ["Hf", 0.7367, 0.3637, 0.3416], ["O", 0.5567, 0.918, 0.6596], ["O", 0.63, 0.2842, 0.0522], ["O", 0.1309, 0.4764, 0.3066], ["O", 0.6363, 0.0544, 0.116], ["Hf", 0.2529, 0.3058, 0.936], ["O", 0.5563, 0.6382, 0.9329], ["O", 0.9792, 0.8095, 0.6558], ["Hf", 0.5199, 0.6428, 0.1158], ["Hf", 0.7755, 0.1897, 0.1194], ["O", 0.4468, 0.786, 0.2151]]}, "run_times": ["r²SCAN and HSE06 on the channel's crystal in our DFT code (8 atoms): 8 s on 16 vCPUs (Intel Xeon).", "melt, quench and vibrations of the glass with PET-MAD, 6 runs (99 atoms): 795 to 2,281 s each on 4 vCPUs (AMD EPYC, Intel Xeon).", "r²SCAN relaxation of the glass in our DFT code, 6 runs (99 atoms): 167 to 501 s each on 16 vCPUs (AMD EPYC, Intel Xeon).", "levels of the glass in our DFT code, once with HSE06 and twice with dielectric-dependent PBE0, 6 runs (99 atoms): 521 to 1,054 s each on 16 vCPUs (AMD EPYC).", "melt and quench of the insulator on the channel with PET-MAD, 10 runs (273 atoms): 629 to 1,533 s each on 16 vCPUs (AMD EPYC, Intel Xeon).", "r²SCAN relaxation of the stack in our DFT code, 10 runs (369 atoms): 225 to 773 s each on 16 vCPUs (AMD EPYC)."]}